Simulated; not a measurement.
{"formula": "La4TeS3", "space_group": "P6_3/mmc", "property": "plasma frequency and Fermi velocity", "method": {"name": "r²SCAN+rVV10", "program": "The DFT code and BoltzTraP2 26.3.1", "known_error": "In our tests on 28 metals, its plasma frequencies missed the measured ones by 13% in the median and were mostly too high, most of all in the magnets Fe and FeSn, at 1.7 and 2.6 times the measured."}, "notes": ["BoltzTraP2 interpolated the bands from 704 irreducible k-points. The sums over the Fermi surface are at 300 K, without spin–orbit coupling. The plasma frequency is Drude's, unscreened. All electrons are taken to have one mean free path λ, which isn't calculated. Correlations that make electrons heavier are left out."], "structure": {"cell": {"a": 4.211, "c": 28.429}, "sites": [["La", "4e", 0, 0, 0.1733], ["La", "4f", "1/3", "2/3", 0.0605], ["Te", "2c", "1/3", "2/3", 0.25], ["S", "2a", 0, 0, 0], ["S", "4f", "1/3", "2/3", 0.6169]], "relaxed_in": "r²SCAN+rVV10", "starting_structure": "a calculated one from the Alexandria database"}, "values": {"plasma_frequency_eV": 2.63, "rms_fermi_velocity_1e5_m_per_s": 4.62, "resistivity_times_mean_free_path_1e-16_ohm_m2": 35.1, "lowest_plasma_frequency_eV": 0.94, "highest_plasma_frequency_eV": 3.15, "resistivity_times_mean_free_path_along_best_axis_1e-16_ohm_m2": 25.0, "resistivity_times_mean_free_path_along_worst_axis_1e-16_ohm_m2": 190}, "ground_state": {"method": "r²SCAN+rVV10", "program": "dft", "energy_above_hull_meV_per_atom": 12, "magnetic_order": "none"}, "notes_on_the_results": {"notes": ["The plasma frequency is 3.15 eV in the ab plane and 0.94 along c, with a root mean square of 2.63. On their own k-mesh, these sums have 0.34 states per eV and atom at the Fermi level.", "The resistivity times λ is 25.0 × 10⁻¹⁶ Ω m² in the ab plane and 190 along c, with a harmonic mean of 35.1."]}, "run_times": {"this_property": ["r²SCAN+rVV10 single point with band energies, 9 runs (16 atoms, 200 k-points): from 11 s (bands at 32 k-points) to 68 s (bands at 704 k-points) on 16 vCPUs (AMD EPYC), summing to 6.7 min.", "BoltzTraP2, band interpolation and Boltzmann transport, 5 runs (16 atoms): from 3 s (10 bands, 60 irreducible k-points) to 10 s (10 bands, 704 irreducible k-points) on 4 vCPUs (AMD EPYC), summing to 26 s.", "Together these used 1.8 vCPU-hours."]}}